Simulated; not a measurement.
{"formula": "Mn6FePt", "space_group": "P4/mmm", "property": "magnetic ground state among collinear orders", "method": {"name": "r²SCAN", "program": "dft", "known_error": "On metals of V to Ni other than oxides and halides in our tests, it told rightly whether a magnet has a net moment or is an antiferromagnet in 82 of 96, made strong magnets' net moments 14% too large on average, and gave moments to 13 of 22 that have no magnetic order. Its competing phases and elements may have used any of our builds. Put on one zero, their energies agreed within 0.13 meV per atom in nine of ten, but about one magnetic run in fifty ended in another state."}, "notes": ["The moments are spins alone, and a site's is that within a sphere whose radius is about 0.4 of its atom's shortest bond.", "A label such as Mn1 counts that element's sites, in the structure's order.", "The values with spin–orbit coupling rest on a further run, with no atom moved and the spins started along c. All the others leave it out.", "Moments that are too large can reverse the polarisation's sign, as they do in iron.", "r²SCAN puts the magnetic metals Cr, Fe and Co too low in energy beside many of their compounds, so one that has been made can seem unstable, most of all where that element is among its competing phases.", "In our tests r²SCAN made most magnetic metals' net moments too large, a few by over half. A weak moment can be several times too large, and even a large one may not be real.", "r²SCAN's large moments on Mn made several metals' volumes over 5% too large in our tests."], "caution": "Some of these results are doubtful; see the notes after them.", "values": {"magnetic_order": "ferrimagnetic", "kind_of_order_is_decided_in_this_method": false, "net_moment_μB_per_formula_unit": 9.79, "magnetisation_T": 1.02, "site_moments_μB": {"Mn1": 3.53, "Mn2": 3.78, "Mn3": [3.64, -3.77], "Fe": 2.67, "Pt": 0.13}, "spin_polarisation_at_fermi_level_percent": -35, "with_spin_orbit": {"sizes_of_spin_moments_μB": {"Mn": {"from": 3.54, "to": 3.77}, "Fe": 2.67}, "net_spin_moment_μB_per_formula_unit": 9.83}, "without_it_on_the_same_k_points": {"sizes_of_spin_moments_μB": {"Mn": {"from": 3.54, "to": 3.78}, "Fe": 2.67}, "net_spin_moment_μB_per_formula_unit": 9.84}, "list_of_orders": [{"order": "the ground state's order (spins opposed in none of the Fe–Mn1 pairs at 2.71 Å, all of the Mn3–Mn3 pairs at 2.71 Å, all at 3.95 Å and none of the Mn1–Mn2 pairs at 4.06 Å)", "energy_meV_per_magnetic_atom": -155}, {"order": "spins opposed in none of the Fe–Mn1 pairs at 2.71 Å, all of the Mn3–Mn3 pairs at 2.71 Å, none at 3.95 Å and half of the Mn1–Mn2 pairs at 4.06 Å", "energy_meV_per_magnetic_atom": -150}, {"order": "spins opposed in none of the Fe–Mn1 pairs at 2.71 Å, all of the Mn3–Mn3 pairs at 2.71 Å, all at 3.95 Å and all of the Mn1–Mn2 pairs at 4.06 Å", "energy_meV_per_magnetic_atom": -137}, {"order": "spins opposed in all of the Fe–Mn1 pairs at 2.71 Å, all of the Mn3–Mn3 pairs at 2.71 Å, all at 3.95 Å and none of the Mn1–Mn2 pairs at 4.06 Å", "energy_meV_per_magnetic_atom": -118}, {"order": "parallel spins", "energy_meV_per_magnetic_atom": 0}, {"order": "Fe opposed to Mn (spins opposed in all of the Fe–Mn1 pairs at 2.71 Å, none of the Mn3–Mn3 pairs at 2.71 Å, none at 3.95 Å and none of the Mn1–Mn2 pairs at 4.06 Å)", "energy_meV_per_magnetic_atom": 67}]}, "structure": {"cell": {"a": 3.744, "c": 8.001}, "sites": [["Mn", "1a", 0, 0, 0], ["Mn", "1b", 0, 0, 0.5], ["Mn", "4i", 0, 0.5, 0.2486], ["Fe", "1c", 0.5, 0.5, 0], ["Pt", "1d", 0.5, 0.5, 0.5]], "relaxed_in": "r²SCAN", "starting_structure": "a calculated one from the Alexandria database"}, "ground_state": {"method": "r²SCAN", "program": "dft", "energy_above_hull_meV_per_atom": 45}, "notes_on_the_results": {"notes": ["By their coarse meshes of k-points, the list's energies can be several meV off.", "The polarisation is averaged over about 0.1 eV, and is negative since it favours the minority spin.", "The magnetic order is undecided, since the lowest states are too close to rank with confidence. One of them has opposed spins and no net moment, and the values are for another. Spins are opposed in all of the Mn3–Mn3 pairs at 2.65 Å and in half of the Fe–Mn3 pairs at 2.73 Å.", "This is the lowest state found from 44 collinear starts. The list's distances and energies, per Mn or Fe atom, are from rougher runs with fewer k-points, on the structure relaxed from parallel spins. With the two compared states relaxed and with the full k-points, this state lies 179 meV per Mn or Fe atom below parallel spins. The list leaves out further states, from −134 up.", "By our own fit to the orders' energies, the couplings compete. So a non-collinear order, which this search leaves out, is likely to be lower."]}}